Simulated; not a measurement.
{"formula": "Cs2CeCl8", "space_group": "C2/m", "property": "relaxed structure and formation energy", "method": {"name": "r²SCAN+rVV10", "program": "dft", "known_error": "On compounds with a large volume per atom in our tests, it missed measured formation enthalpies by 0.06 eV per atom and volumes by 1.7% on average. Its competing phases and elements may have used any of our builds. Put on one zero, their energies agreed within 0.13 meV per atom in nine of ten, but about one magnetic run in fifty ended in another state."}, "notes": ["The hull is built from a list of measured and predicted phases of these elements, in the same method. Most of those were relaxed by a learned potential and then loosely by DFT, which in a few left the potential's cell as it was.", "A label such as Cl1 counts that element's sites, in the structure's order.", "The formation energy is relative to bcc Cs, fcc Ce and Cl₂ molecules.", "Our list of phases has no other structure of this formula, so none was compared.", "The gap of a halide in r²SCAN+rVV10 is typically 25 to 35% too narrow, by our tests."], "values": {"formation_energy_eV_per_atom": -1.983, "energy_above_hull_meV_per_atom": 45, "cohesive_energy_eV_per_atom": 3.47, "band_gap_eV": 1.77, "gap_is_direct": true, "least_direct_gap_eV": 1.77, "density_g_per_cm3": 3.02, "volume_Å3_per_atom": 34.41, "magnetic_order": "none", "dimensions_of_bonding": 3, "is_polar": false, "nearest_neighbours_Å": {"Cl–Cl": 2.03, "Ce–Cl": 2.59, "Cs–Cl": 3.49}, "neighbours": {"Cs": "12 Cl (8 at 3.49 to 3.75 and 4 at 4.28 to 4.29 Å) [1 more Cl at 5.10 Å]", "Ce": "6 Cl (4 at 2.59 and 2 at 2.68 Å) [CeCl₆ octahedron]", "Cl1": "1 Ce at 2.68 Å and 3 Cs (1 at 3.53 and 2 at 3.75 Å)", "Cl2": "1 Cl at 2.03 Å and 3 Cs (1 at 3.73 and 2 at 4.28 Å)", "Cl3": "1 Ce at 2.59 Å and 3 Cs (1 at 3.49, 1 at 3.57 and 1 at 4.29 Å)"}, "lowest_mixture_of_other_formulas": [{"formula": "Cs2CeCl6", "space_group": "P-3m1", "share_of_atoms": 0.818, "formation_energy_eV_per_atom": -2.432, "structure_is_from": "the Materials Project"}, {"formula": "Cl2", "space_group": "Cmce", "share_of_atoms": 0.182, "formation_energy_eV_per_atom": -0.207, "structure_is_from": "the Materials Project"}], "energy_above_that_mixture_meV_per_atom": 45}, "structure": {"cell": {"a": 13.066, "b": 7.225, "c": 8.792, "beta": 114.19}, "sites": [["Cs", "4i", 0.2674, 0, 0.7401], ["Ce", "2a", 0, 0, 0], ["Cl", "4i", 0.1711, 0, 0.3016], ["Cl", "4i", 0.4148, 0, 0.4555], ["Cl", "8j", 0.0931, 0.2539, 0.8905]], "relaxed_in": "r²SCAN+rVV10", "before_relaxation": {"source": "a calculated one from the Alexandria database", "space_group": "C2/m", "cell": {"a": 14.237, "b": 7.801, "c": 8.939, "beta": 120.1}, "sites": [["Cs", "4i", 0.2454, 0, 0.7518], ["Ce", "2a", 0, 0, 0], ["Cl", "4i", 0.179, 0, 0.3125], ["Cl", "4i", 0.4184, 0, 0.4537], ["Cl", "8j", 0.0847, 0.2357, 0.8945]]}}, "notes_on_the_results": {"notes": ["DFT reaches this structure both by itself and after a learned potential has taken the relaxation's first steps. No distortion of lower symmetry was looked for, except any that an order of spins or orbitals brings, so the crystal may be unstable against one.", "No moments survive from a start with parallel spins.", "The band gap is direct, at a point near k = (0.11, 0.33, −0.08). The conduction bands are as low at the zone-boundary point k = (1, 0, 0), to within 0.01 eV. Here k is in the reciprocal axes of the conventional cell."]}, "run_times": {"relaxation_and_ground_state": ["The learned potential PET-MAD, first guess at the structure, which DFT may not use (11 atoms): 26 s on 4 vCPUs (AMD EPYC).", "r²SCAN+rVV10 single point, 2 runs (11 atoms, 3×3×3 k-mesh, spin-polarised): 18 to 20 s each on 4 vCPUs (Intel Xeon).", "r²SCAN+rVV10 single point (11 atoms, 100 k-points): 13 s on 16 vCPUs (Intel Xeon).", "r²SCAN+rVV10 relaxation (11 atoms, 3×3×3 k-mesh, 8 steps): 8 s on 16 vCPUs (Intel Xeon).", "r²SCAN+rVV10 relaxation, 2 runs (11 atoms): 24 s (18 k-points, 2 steps) and 25 s (16 k-points, 7 steps) on 4 vCPUs (Intel Xeon).", "r²SCAN+rVV10 single point with band energies (11 atoms, 30 k-points, bands at 63 k-points): 17 s on 16 vCPUs (Intel Xeon).", "r²SCAN+rVV10 single point with band energies (11 atoms, 30 k-points, bands at 14 k-points): 19 s on 4 vCPUs (Intel Xeon).", "Together these used 19 vCPU-minutes."]}}